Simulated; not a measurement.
{"formula": "Ba2Pd3Al9", "space_group": "C2/c", "property": "relaxed structure and formation energy", "method": {"name": "r²SCAN", "program": "dft", "known_error": "On alloys and other crystals with few anions or none in our tests, it missed measured formation enthalpies by 0.05 eV per atom and volumes by 1.5% on average. Its competing phases and elements may have used any of our builds. Put on one zero, their energies agreed within 0.13 meV per atom in nine of ten, but about one magnetic run in fifty ended in another state."}, "notes": ["A learned potential took the relaxation's first steps, and DFT finished it. No distortion of lower symmetry was looked for, except any that an order of spins or orbitals brings, so the crystal may be unstable against one.", "The hull is built from a list of measured and predicted phases of these elements, in the same method. Most of those were relaxed by a learned potential and then loosely by DFT, which in a few left the potential's cell as it was.", "In our tests the cohesive energies of 22 transition metals missed by 0.4 eV per atom on average, and a compound carries its elements' errors in proportion.", "The states at the Fermi level are averaged over about 0.1 eV.", "A label such as Pd1 counts that element's sites, in the structure's order.", "The formation energy is relative to bcc Ba, fcc Pd (ferromagnetic in r²SCAN, unlike the real metal; the moments lower that metal by about 10 meV per Pd atom) and fcc Al.", "Our list of phases has no other structure of this formula, so none was compared."], "values": {"formation_energy_eV_per_atom": -0.507, "energy_above_hull_meV_per_atom": 79, "cohesive_energy_eV_per_atom": 3.99, "band_gap_eV": 0.0, "states_at_fermi_level_per_eV_per_atom": 0.22, "unenhanced_sommerfeld_coefficient_mJ_per_K2_per_mol_of_atoms": 0.53, "density_g_per_cm3": 5.2, "volume_Å3_per_atom": 19.08, "magnetic_order": "none", "dimensions_of_bonding": 3, "is_polar": false, "nearest_neighbours_Å": {"Pd–Al": 2.64, "Al–Al": 2.68, "Ba–Al": 3.18}, "neighbours": {"Ba": "11 Al at 3.18 to 3.37 Å and 6 Pd at 3.58 to 3.66 Å", "Pd1 and Pd2": "8 Al at 2.64 to 2.80 Å and 4 Ba at 3.58 to 3.66 Å", "Al1": "8 Al at 2.68 to 3.26 Å, 2 Pd at 2.70 Å and 2 Ba at 3.29 Å", "Al2 and Al5": "3 Pd at 2.66 to 2.80 Å, 5 Al at 2.76 to 3.10 Å and 3 Ba at 3.18 to 3.22 Å", "Al3": "3 Pd (1 at 2.64, 1 at 2.65 and 1 at 2.68 Å), 8 Al at 2.69 to 3.28 Å and 2 Ba at 3.36 and 3.37 Å", "Al4": "8 Al at 2.68 to 3.28 Å, 2 Pd at 2.68 and 2.74 Å and 2 Ba at 3.26 and 3.33 Å [distorted icosahedron]"}, "lowest_mixture_of_other_formulas": [{"formula": "BaPd2Al5", "space_group": "Immm", "share_of_atoms": 0.857, "formation_energy_eV_per_atom": -0.636, "structure_is_from": "OQMD"}, {"formula": "BaAl4", "space_group": "I4/mmm", "share_of_atoms": 0.093, "formation_energy_eV_per_atom": -0.28, "structure_is_from": "the Materials Project"}, {"formula": "Ba21Al40", "space_group": "P31m", "share_of_atoms": 0.05, "formation_energy_eV_per_atom": -0.298, "structure_is_from": "the Materials Project"}], "energy_above_that_mixture_meV_per_atom": 79}, "structure": {"cell": {"a": 13.734, "b": 7.829, "c": 10.969, "beta": 115.08}, "sites": [["Ba", "8f", 0.169, 0.083, 0.2489], ["Pd", "4c", 0.25, 0.25, 0], ["Pd", "8f", 0.0833, 0.2476, 0.5006], ["Al", "4e", 0, 0.38, 0.25], ["Al", "8f", 0.0604, 0.0914, 0.9273], ["Al", "8f", 0.0935, 0.4165, 0.0358], ["Al", "8f", 0.0978, 0.3247, 0.7462], ["Al", "8f", 0.2206, 0.4214, 0.4314]], "relaxed_in": "r²SCAN", "before_relaxation": {"source": "a calculated one from the Alexandria database", "space_group": "C2/c", "cell": {"a": 13.785, "b": 7.873, "c": 11.028, "beta": 114.9}, "sites": [["Ba", "8f", 0.1685, 0.0829, 0.2494], ["Pd", "4c", 0.25, 0.25, 0], ["Pd", "8f", 0.0831, 0.248, 0.5002], ["Al", "4e", 0, 0.3806, 0.25], ["Al", "8f", 0.0604, 0.0915, 0.9284], ["Al", "8f", 0.0954, 0.4169, 0.0413], ["Al", "8f", 0.0983, 0.3228, 0.7468], ["Al", "8f", 0.2211, 0.4211, 0.4309]]}}, "notes_on_the_results": {"notes": ["No moments survive from a start with parallel spins."]}, "run_times": {"relaxation_and_ground_state": ["The learned potential PET-MAD, first guess at the structure, which DFT may not use (28 atoms): 12 s on 4 vCPUs (AMD EPYC).", "r²SCAN single point, 4 runs (28 atoms): from 13 s (72 k-points, light settings) to 48 s (196 k-points) on 16 vCPUs (Intel Xeon), summing to 1.7 min.", "r²SCAN relaxation (28 atoms, 72 k-points, 6 steps): 28 s on 16 vCPUs (Intel Xeon).", "r²SCAN single point with band energies (28 atoms, 100 k-points, bands at 136 k-points): 39 s on 16 vCPUs (Intel Xeon).", "Together these used 46 vCPU-minutes."]}}